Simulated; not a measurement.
{"formula": "NaCaSiO3(OH)", "space_group": "P2_1", "property": "point defect", "of": {"defect": "Na on Ca's site"}, "method": {"name": "r²SCAN supercell at one k-point, searched from several starting structures in PBEsol, corrected for its size, and set against HSE06's band edges", "program": "VASP 6.6.1, with our DFT code for the band edges and the permittivity, and pydefect 0.10.1 for the correction", "known_error": "This sort of defect wasn't checked systematically, but donors' levels deeper than 0.1 eV were 0.4 eV from measured ones on average, and anion vacancies' 0.6 eV, and localised holes were up to 0.8 eV too deep; formation energies were 0.5 eV off for Schottky and Frenkel pairs, nearly all in halides, and a like calculation of neutral oxygen vacancies was 0.8 eV off."}, "notes": ["Charges from +1 to −1 were calculated, in a supercell of 96 atoms whose images lie 9.8 Å apart. There, at one mean-value k-point, away from Γ, VASP relaxed seven defect structures with PBEsol, and then, with r²SCAN, the best at each charge that the defect held. A relaxation stops, often at its first step in the second functional, once it is predicted to gain under 4 meV more in the first or 8 meV in the second, and that gain is counted. One that runs out of steps may have up to 50 meV left. The size correction (after Kumagai and Oba) uses a static permittivity of 6.8 to 12.1 by axis.", "The remaining notes are on the crystal's structure and ground state.", "The gap in r²SCAN is typically 20 to 30% too narrow, by our tests."], "caution": "Some of these results are doubtful; see the notes after them.", "structure": {"cell": {"a": 5.4, "b": 7.033, "c": 5.453, "beta": 116.46}, "sites": [["Na", "2a", 0.1376, 0, 0.2572], ["Ca", "2a", 0.504, 0.2516, -0.007], ["H", "2a", 0.4603, 0.268, 0.4639], ["Si", "2a", 0.1566, 0.5116, 0.3737], ["O", "2a", 0.1755, 0.0024, 0.802], ["O", "2a", 0.2651, 0.5047, 0.7032], ["O", "2a", 0.2885, 0.6928, 0.2884], ["O", "2a", 0.2888, 0.315, 0.2948]], "relaxed_in": "r²SCAN", "starting_structure": "a measured one from the Crystallography Open Database"}, "values": {"host_band_gap_eV": 6.29, "stable_charges": [0, -1], "further_charges_may_be_stable": true, "transition_levels": [{"charges": "0/-1", "above_valence_band_eV": 1.8, "below_conduction_band_eV": 4.49, "kind": "hole localised at the defect"}], "formation_energy_with_fermi_level_at_valence_band_top_eV": {"0": 1.24, "-1": 3.04}, "formation_energy_with_fermi_level_in_mid_gap_eV": -0.1, "growth_for_these_energies": {"favours_the_defect": "most", "chemical_potentials_from_elements_at_0_K_eV": {"Na": -2.39, "Ca": -5.95}, "in_equilibrium_with": ["O₂ gas at 1000 K and 1 bar", "solid Na₂SiO₃ from the Materials Project", "solid Na₃SiO₃(OH)·5H₂O from the Materials Project", "solid NaCa₂Si₃O₈(OH) from the Materials Project"]}, "opposite_growth": {"chemical_potentials_from_elements_at_0_K_eV": {"Na": -1.68, "Ca": -4.66}, "in_equilibrium_with": ["H₂ gas at 1000 K and 1 bar", "solid Ca₂SiO₄ from the Materials Project"], "adds_to_formation_energy_eV": 0.58}, "unpaired_electrons": {"0": 1, "-1": 0}, "capture_of_a_carrier": {"charge_before": 0, "captures": "electron", "zero_phonon_line_eV": 4.49, "relaxation_energy_eV": 1.54, "mean_phonon_energy_meV": 114, "huang_rhys_factor": 13.5, "classical_barrier_to_nonradiative_capture_eV": 1.42, "emission_peak_if_radiative_eV": 2.95, "emission_width_at_300_K_eV": 1.0}}, "ground_state": {"method": "r²SCAN", "program": "our DFT code", "energy_above_hull_meV_per_atom": 0, "magnetic_order": "none"}, "notes_on_the_results": {"notes": ["Aligned by the mean electrostatic potential, HSE06's valence-band top lies 0.78 eV below r²SCAN's, and its conduction-band bottom 0.26 eV above r²SCAN's, whose gap is 5.25 eV with the supercell's settings. Unless it is said below, a deep level stays put while those edges move, so its depth changes by that edge's shift.", "At the level (0/−1) the hole is localised on a single O (one with 2 Na and 1 Si neighbours). Its energy is taken from the orbital that it empties, in the distorted cell with that orbital filled, since r²SCAN would spread it out, and moves with the valence-band top from r²SCAN to HSE06. It isn't known whether the defect can turn positive, since no starting structure put a second hole into the first one's distortion.", "At a charge of −1, it has 6 O at 2.36 to 2.48 Å and 2 H at 2.64 to 2.73 Å, where Ca had 6 O at 2.31 to 2.44 Å and 2 H at 2.68 to 2.79 Å. At a charge of 0 the defect has the localised hole. 76% of its orbital is on one O, with 19% in all on two more O nearby. The first O's bond to Si, of 1.61 Å, lengthens by 0.08 Å, and its 2 bonds to Na, of 2.24 to 2.36 Å, lengthen by between 0.10 and 0.14 Å. The O moves 0.19 Å relative to those neighbours. Another bond of 1.52 Å, between one H and one O, shortens by 0.48 Å. Farther out, one H at 3.15 Å moves most, by 0.45 Å.", "At a charge of 0 the defect can capture an electron from the conduction-band bottom, which frees 4.49 eV. The atoms then move, by 2.5 amu^½ Å in mass-weighted distance, and give 1.54 eV to phonons, so the emission peaks at 2.95 eV. Of that relaxation, 0.50 eV is the correction for the cell's size, mostly for the ions' polarisation beyond it. The motion and its forces are only those within the cell. By the forces that set off that motion, the phonons' mean energy is 114 meV, and so the Huang–Rhys factor is 14. That makes the band 0.98 eV wide at half its height in the cold, and 1.00 eV at 300 K. The two states' parabolas cross 1.4 eV up, which is the classical barrier to capture without light. Any error in HSE06's gap passes into these energies. Stiff modes rule the phonons' mean energy, so the Huang–Rhys factor is a lower bound. In our tests in GaN, this method's emission peaks were 0.15 to 0.9 eV too low.", "By this method a hole also traps itself in the perfect crystal, by 1.17 eV, so no more than the rest of its depth binds it to the defect.", "H₂ and O₂ are taken as no richer than at 1000 K and 1 bar, and all else is at 0 K. With the Fermi level less than 3.25 eV below the conduction-band bottom its energy is below zero, so it would form until it had pushed the Fermi level back.", "Only the nearest neighbours are listed, so longer bonds may be left out. HSE06 often makes so wide a gap too narrow, by a few tenths of an eV or, in the widest, by over 2 eV, so levels may lie further from one edge or both than is given, and one just inside the true gap may be missed. The edges' error also passes into the formation energies of charged states, and of those with a shallow or localised carrier."]}, "run_times": {"this_property": ["Our DFT code, r²SCAN single point (16 atoms, 48 k-points): 11 s on 4 vCPUs (Intel Xeon Platinum 8488C).", "Our DFT code, HSE06 single point with band energies (16 atoms, 32 k-points, bands at 1 k-point): 38 s on 16 vCPUs (AMD EPYC).", "Our DFT code, r²SCAN single point with band energies (16 atoms, 96 k-points, bands at 4 k-points): 22 s on 4 vCPUs (AMD EPYC).", "Our DFT code, r²SCAN DFPT Γ-point phonons, permittivity and Born charges with their ground state (16 atoms, 48 k-points, further k-points of its own for the field's response): 29 s on 16 vCPUs (AMD EPYC).", "pydefect, finite-size charge corrections, 15 runs: 2 to 3 s each on 4 vCPUs (AMD EPYC), summing to 40 s.", "Its runs, timed or not, include those on the perfect crystal, and any on an element, but not those behind its hull of competing phases."]}}